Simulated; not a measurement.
{"property": "formation energy and charge levels of a defect in a 2D semiconductor or insulator", "host": "monolayer phosphorene (black phosphorus)", "formula": "P", "defect": "Ga on a site of P", "symbol": "Ga_P", "series": ["Atoms on a site of P, in monolayer phosphorene, with what is put in changing", "Monolayers with Ga on the site of an atom, with the host changing"], "method": "Plane-wave PAW DFT in our DFT code, on a free-standing monolayer that repeats only in its plane, with no symmetry and no vibrations. r²SCAN+rVV10 made 77 rough relaxations in a cell of 48 sites at one k-point, from different sites, remade bonds, random moves and net spins, and from the lowest neutral shapes among 120 relaxations in a learned potential. The search had no starts from the learned potential PET-MAD. In 3,051 other cases its starts gave a neutral form over 0.1 eV (4% of a typical gap) below the other first starts' in 1.0%, and such a form of another defect in 2.4%. That test covered only neutral states. r²SCAN+rVV10 relaxed the lowest few at each charge in the main cell of 144 sites at Γ, and HSE06, which has no dispersion here, relaxed the lowest few of those, and each charge's shape at the next. r²SCAN+rVV10 also tried HSE06's lowest. rev-vdW-DF2 relaxed only r²SCAN+rVV10's lowest, or failing that HSE06's. Each of these three functionals has its own lattice, which is held. Forces were brought under 0.025 eV/Å. The charges from −2 to +2 were tried. The screened hybrid is a single point on HSE06's structure. It is r²SCAN with a share of exact exchange that follows the sheet's calculated screening, from 7% at short range to 100% at long range. Spin–orbit coupling is only in the values that name it, which are single points with any moment along the normal. Each listed charge's lowest state in the main cell was tested by our DFT code's search for lower electronic states. A charged cell is corrected to a lone defect by our own form of the dielectric-slab correction (after Komsa and others, Phys. Rev. X 4, 031044), with r²SCAN+rVV10's static polarisabilities and the far atoms' potentials.", "lab_check_and_known_error": "This kind missed its lab check for levels, sites and ionisation energies, and passed it for the type of doping. The levels were measured by tunnelling in Mo and W dichalcogenides on substrates, while these sheets are free, and are themselves uncertain by 0.1 to 0.35 eV. With spin–orbit shifts added, HSE06's one-electron levels missed 21 measured depths by 0.30 eV on average (14% of the gap, against a mark of 10%), mostly by being shallower, and ordered 87% of clearly different pairs rightly. Its charge transition levels missed 12 by 0.29 eV (15%), the screened hybrid's by 0.27 (14%), and both ordered only 55% rightly. HSE06 had the measured type of doping in 24 of 26 cases, and the site, shape or spin in 10 of 14, some of them measured on thicker crystals, and two hosts' ionisation energies missed by 3% on average. Before doubtful measurements were set aside those were 25 of 29, 10 of 15 and, for three hosts, 6%. No formation energy was checked against a measurement. In r²SCAN+rVV10, and mostly in Mo and W dichalcogenides, a cell about twice as large moved formation energies and levels by 0.02 eV on average (under 1% of the mean energy or gap), though a shallow carrier's can move by 0.2. In that functional VASP repeated 49 formation energies to 0.02 eV on average (0.7% of their mean size), and 99 levels to under 0.01 eV (0.3% of the gap). In 59 cases from across this kind, a search with three times the starts found an HSE06 state that was over 0.1 eV lower (4% of a typical gap) at 10 of 195 charges, by up to 0.85 eV, though at none in a Mo or W dichalcogenide.", "definitions": "A defect counts as named while its guests stay near their sites and no other atom leaves its own by most of a bond. Other defects of the same atoms, such as swaps, weren't searched in full. Charge transition levels are thermodynamic, between the lowest shapes and spins found at each charge, and include the weakly screened energy of charging a sheet in vacuum. Of the band gaps, only the screened hybrid's and G₀W₀'s have that energy too, so a level just beyond another method's edge (a negative depth) can be inside a free sheet's gap. The screened hybrid's depths can be a few tenths of an eV too large, as its gap is mostly wider than G₀W₀'s and lacks spin–orbit coupling. A substrate or a dielectric would narrow the gap, and make donors and acceptors shallower. A carrier spreads over the cell if its mean weight on the outer half of the atoms is over 60% of that on all. A charge that is only such a carrier isn't counted, and a method that doesn't hold a charge has no value for its levels. A defect that is positive at mid-gap acts as a donor, and one that is negative as an acceptor, while a neutral one may still be a deep trap. There two charges are given where a level lies within 0.1 eV, and a neutral defect's spread carrier counts as given up. The screening length is 2π times the in-plane polarisability. One-electron levels are Kohn–Sham eigenvalues above that method's valence band, aligned by the far atoms with no charge correction. They're among the ten bands on either side of the last filled one, less those that spread over the cell. Without spin or spin–orbit coupling each holds two electrons. HSE06's solid reservoirs have r²SCAN+rVV10's cells, which are scaled to its own minimum unless they hold layers, chains or molecules. In a limit that is rich in one of the host's elements, the monolayer sets the other's, and no further compound is considered. A method in which the monolayer is unstable against its elements has no such limits. Heights count from the bent sheet, and nearest atoms are in Å from the defect's middle, with z along the normal. Moments are Hirshfeld's. A small v is a vacancy.", "notes": ["At the charge +2, r²SCAN+rVV10 didn't hold a further hole at the defect.", "At the charge +1, r²SCAN+rVV10 didn't hold a further hole at the defect.", "In HSE06 the level to the charge -2 lies well inside the conduction band, and isn't listed."], "host_values": {"lattice_constants_Å": {"HSE06": [3.284, 4.583], "r²SCAN+rVV10": [3.288, 4.587], "rev-vdW-DF2": [3.309, 4.541]}, "bonds_in_HSE06_Å": {"P–P": [2.2, 2.23]}, "band_gap_eV": {"HSE06": 1.6, "screened hybrid": 2.15, "r²SCAN+rVV10": 1.03, "rev-vdW-DF2": 0.78, "r²SCAN+rVV10 with spin–orbit coupling": 1.03, "G₀W₀ from r²SCAN, on HSE06's structure": 2.18}, "valence_band_from_the_vacuum_eV": {"HSE06": -5.46, "screened hybrid": -5.76, "r²SCAN+rVV10": -5.2, "rev-vdW-DF2": -5.16, "r²SCAN+rVV10 with spin–orbit coupling": -5.2}, "static_screening_length_in_r²SCAN+rVV10_Å": 32.4}, "formation_energy_when_neutral_eV": {"from solid Ga (Cmce) and black P": {"HSE06": 0.44, "r²SCAN+rVV10": 0.46, "rev-vdW-DF2": 0.4}, "with P from the monolayer itself": {"HSE06": 0.45, "r²SCAN+rVV10": 0.55, "rev-vdW-DF2": 0.5}}, "charge_with_the_Fermi_level_at_mid_gap": {"HSE06": "0", "screened hybrid": "0", "r²SCAN+rVV10": "0", "rev-vdW-DF2": "0"}, "charges_stable_within_the_gap": {"HSE06": [0], "screened hybrid": [0, -1]}, "charge_transition_levels": [{"transition": "(0/-1)", "from_the_vacuum_eV": {"HSE06": -3.8, "screened hybrid": -3.9, "r²SCAN+rVV10": -3.93, "r²SCAN+rVV10 with spin–orbit coupling": -3.93}, "above_the_valence_band_eV": {"HSE06": 1.65, "screened hybrid": 1.86, "r²SCAN+rVV10": 1.27, "r²SCAN+rVV10 with spin–orbit coupling": 1.27}, "below_the_conduction_band_eV": {"HSE06": -0.06, "screened hybrid": 0.29, "r²SCAN+rVV10": -0.24, "r²SCAN+rVV10 with spin–orbit coupling": -0.24}}], "agreement_of_the_methods": "HSE06, r²SCAN+rVV10 and rev-vdW-DF2 agree on the sign of the formation energy from the elements, and span 0.06 eV, or 13% of the largest. HSE06, screened hybrid, r²SCAN+rVV10 and rev-vdW-DF2 agree on its charge at mid-gap. From the vacuum, the 3 functionals' (0/-1) levels span 0.13 eV, or 8% of HSE06's gap.", "states": [{"charge": 0, "method": "HSE06", "net_spin_μB": 0, "structure": "One Ga lies 0.38 Å inwards and 0.09 Å sideways from a site of P, with 3 P at 2.32 Å. The sheet bends by 0.3 Å across the cell.", "Bader_charges_e": ["Ga +0.87"], "one_electron_levels_in_the_gap_eV": {"HSE06": ["1.52: empty, 81% on P, 19% on Ga"], "r²SCAN+rVV10 with spin–orbit coupling": []}, "nearest_atoms": ["Ga 0.00 0.00 0.45", "P 1.81 1.31 1.06", "P -1.81 1.31 1.06", "P 0.00 -1.11 -1.57", "P 1.66 2.21 -0.99", "P -1.66 2.21 -1.00", "P 3.38 -0.19 0.77", "P -3.38 -0.18 0.77"]}, {"charge": -1, "method": "HSE06", "net_spin_μB": 1, "structure": "One Ga lies 0.06 Å inwards and 0.11 Å sideways from a site of P, with 3 P at 2.37 Å. The sheet bends by 0.2 Å across the cell.", "largest_moments_μB": ["Ga 0.41", "P 0.10", "P 0.06", "P 0.06"], "Bader_charges_e": ["Ga +0.66"], "one_electron_levels_in_the_gap_eV": {"HSE06": ["1.00: up, filled, 65% on P, 35% on Ga", "0.13: down, filled, 97% on P"], "r²SCAN+rVV10 with spin–orbit coupling": ["0.10: filled", "0.78: filled"]}, "charge_correction_eV": 0.6, "nearest_atoms": ["Ga 0.00 0.00 0.94", "P 1.77 1.55 1.18", "P -1.77 1.55 1.18", "P 0.00 -0.83 -1.29", "P 3.36 0.07 0.97", "P -3.36 0.07 0.97", "P 1.65 -2.94 0.91", "P -1.65 -2.94 0.91", "P 1.67 2.36 -0.88", "P -1.67 2.36 -0.88"]}], "lowest_neutral_shapes_of_the_search": [{"method": "r²SCAN+rVV10, roughly, in the small cell", "above_the_lowest_eV": 0.0, "net_spin_μB": 0, "structure": "One Ga lies 0.41 Å inwards and 0.19 Å sideways from a site of P, with 3 P at 2.30 Å. The sheet bends by 0.2 Å across the cell."}, {"method": "r²SCAN+rVV10, roughly, in the small cell", "above_the_lowest_eV": 0.85, "net_spin_μB": 0, "structure": "One P lies 0.52 Å outwards and 1.27 Å sideways from a site of P, with 2 P at 2.25 and 2.35 Å and 1 Ga at 2.29 Å. From it, that site's other neighbours are 1 P at 3.85 Å. One Ga lies 0.35 Å inwards and 1.07 Å sideways from a site of P, with 4 P at 2.29, 2.34, 2.36 and 2.71 Å. From it, that site's other neighbours are 1 P at 3.57 Å. Those two sites are 2.20 Å apart, in one plane of atoms. The sheet bends by 0.3 Å across the cell."}, {"method": "r²SCAN+rVV10, roughly, in the small cell", "above_the_lowest_eV": 0.91, "net_spin_μB": 0, "structure": "One P lies 1.07 Å inwards and 0.55 Å sideways from a site of P, with 3 P at 2.20 (×2) and 2.23 Å and 1 Ga at 2.33 Å. One Ga lies 0.67 Å inwards and 0.17 Å sideways from a site of P, with 4 P at 2.30, 2.33 (×2) and 2.45 Å. Those two sites are 3.51 Å apart. The sheet bends by 0.2 Å across the cell."}], "run_times": ["r²SCAN+rVV10 single point in our DFT code (48 atoms): 12 s on 4 vCPUs (AMD EPYC).", "r²SCAN+rVV10 rough relaxations of the search, up to eight in turn, in our DFT code, 16 runs (48 atoms): 28 to 690 s each on 4 vCPUs (AMD EPYC 9755).", "relaxations with a learned potential, and not DFT (48 atoms): 2 s on one shared H100.", "r²SCAN+rVV10 single point in our DFT code, 4 runs (144 atoms): 32 to 192 s each on 16 vCPUs (AMD EPYC, AMD EPYC 9755).", "r²SCAN+rVV10 relaxation in our DFT code, 10 runs (144 atoms): 148 to 853 s each on 16 vCPUs (AMD EPYC 9755, Intel Xeon 6975P-C, Intel Xeon Platinum 8488C).", "HSE06 single point in our DFT code (144 atoms): 13 s on one H200.", "HSE06 relaxation in our DFT code, 8 runs (144 atoms): 13 to 29 s each on one H100.", "HSE06 search for a lower electronic state in our DFT code, 3 runs (144 atoms): 31 to 35 s each on one H100.", "r²SCAN+rVV10 search for a lower electronic state in our DFT code, 2 runs (144 atoms): 210 to 281 s each on 16 vCPUs (AMD EPYC 9755).", "screened hybrid single point in our DFT code (144 atoms): 35 s on one H200.", "screened hybrid single point with a search for a lower electronic state in our DFT code, 3 runs (144 atoms): 37 to 84 s each on one H100.", "rev-vdW-DF2 single point in our DFT code (144 atoms): 20 s on 16 vCPUs (AMD EPYC).", "rev-vdW-DF2 relaxation with a search for a lower electronic state in our DFT code, 3 runs (144 atoms): 122 to 464 s each on 16 vCPUs (AMD EPYC 9755).", "r²SCAN+rVV10 spin–orbit single point in our DFT code (144 atoms): 10 s on one H100.", "r²SCAN+rVV10 spin–orbit single point with a search for a lower electronic state in our DFT code, 2 runs (144 atoms): 19 to 25 s each on one H100."]}